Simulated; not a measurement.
{"formula": "Cu3Ag", "space_group": "R-3m", "property": "optical response and colour of a metal", "method": {"name": "r²SCAN", "program": "dft", "known_error": "In our tests on 21 metals, its reflectance near 633 nm missed the measured one by 4 percentage points in the median, but by 19 to 28 in copper, TiN and AuAl₂, and in an earlier test by 38 in VN."}, "notes": ["The spectrum is that of independent particles, without local fields or spin–orbit coupling. The free electrons' damping isn't calculated, but taken as 0.1 eV. The transitions between bands are smeared by 0.1 eV, and their lifetimes, which would smooth peaks and dips, are left out.", "A reflectance is a flat surface's at normal incidence, and the colour is that of its mirror reflection in daylight. They and ε are means over polarisations. The film is free-standing and has that mean ε, and the sunlight is AM1.5G. The sphere is far smaller than the wavelength, and a value for a range is a mean over photon energy.", "r²SCAN puts the filled d bands of Cu and Ag too high, so any transitions from them begin too low, in a true metal by some tenths of an eV.", "The lowest plasmon is taken as the first energy at which ε₁ rises through zero with an ε₂ under 2, or under 5 if that zero is sharp."], "caution": "The crystal's structure or ground state is in some doubt; see the notes after the results.", "values": {"unscreened_plasma_energy_of_free_electrons_eV": 8.86, "least_unscreened_plasma_energy_over_polarisations_eV": 8.73, "polarisation_of_plasmon_and_onset": "none, as they are those of the mean ε", "lowest_plasmon_eV": null, "interband_onset_eV": null, "reflectance_percent": {"450 nm": 55, "550 nm": 68, "633 nm": 76, "650 nm": 79}, "permittivity_at_633_nm": {"ε1": -11, "ε2": 6.5}, "interband_ε2": {"0.5 eV": 16, "0.75 eV": 3.6, "1 eV": 1.6, "1.25 eV": 0.93, "1.5 eV": 0.62, "2 eV": 5.7, "3 eV": 6.0, "5 eV": 5.4}, "plasmonic_quality_−ε1/ε2_at_633_nm": 1.7, "colour_CIELAB": {"L*": 86, "a*": 1, "b*": 11, "C*": 11}, "sunlight_absorbed_by_an_opaque_piece_percent": 19, "daylight_through_a_10_nm_film_percent": 44, "width_of_hyperbolic_range_eV": 0.0, "absorption_of_a_small_sphere_in_water_um2_per_um3": {"400 to 700 nm": 31, "700 to 1350 nm": 1.0}, "mean_interband_ε2_from_800_to_2500_nm": 3.0}, "structure": {"cell": {"a": 2.669, "c": 25.432}, "sites": [["Cu", "3a", 0, 0, 0], ["Cu", "6c", 0, 0, 0.2557], ["Ag", "3b", 0, 0, 0.5]], "relaxed_in": "r²SCAN", "starting_structure": "a calculated one from the Open Quantum Materials Database"}, "ground_state": {"method": "r²SCAN", "program": "dft", "energy_above_hull_meV_per_atom": 114, "magnetic_order": "none"}, "notes_on_the_results": {"notes": ["The free electrons' plasma energy is 8.86 eV (8.9 across c and 8.7 along c). The mean ε₁ first rises through zero at 8.63 eV, but with an ε₂ of 2.1 that is too damped to count as a plasmon. With such a loss a zero counts only if its width is under a fifth of its energy, and this one's width is more than that energy. The mean ε has no plasmon up to 24 eV.", "Up to 8 eV, the mean ε₂ of the transitions between bands has a local peak of 6.9 at 4.5 eV. It is already over 1 at 0.3 eV, the lowest energy that is looked at, so no onset is given. But it falls under 1 higher up. Counting only energies below 5 eV, it stays there longest from 1.23 eV, and that stretch ends at 1.61 eV.", "The absorption of a small sphere of it in water has no strong, clear peak between 0.5 and 5 eV, but rises to 95 μm² per μm³ by 5 eV. The sphere's plasmon needs ε₁ near −3.5 and a small ε₂.", "The remaining notes are on the crystal's structure and ground state.", "Another structure of this formula, one from OQMD in space group P4/nmm, lies 57 meV per atom below the crystal."]}, "run_times": {"this_property": ["r²SCAN single point with independent-particle optics (4 atoms, 1,250 k-points, 625-point k-mesh for the optics, 58 bands, k·p interpolation between the k-points): 46 s on 4 vCPUs (Intel Xeon)."]}}